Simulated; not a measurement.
{"formula": "K2HfH6", "space_group": "P-62m", "property": "point defect", "of": {"defect": "Co on Hf's site"}, "method": {"name": "HSE06 supercell at one k-point, with the atoms held where r²SCAN left them after a search in PBEsol, and corrected for its size", "program": "VASP 6.6.1, with our DFT code for the band gap and the permittivities, and pydefect 0.10.1 for the correction", "known_error": "Twelve levels of V to Ni in five semiconductors, none an oxide or halide, lay 0.2 eV too near the valence band on average and up to 0.75."}, "notes": ["Charges from +3 to −3 were calculated, in a supercell of 81 atoms whose images lie 9.8 Å apart. There, at one mean-value k-point, away from Γ, VASP relaxed 31 defect structures with PBEsol, and then, with r²SCAN, the best at each charge that the defect held. A relaxation stops, often at its first step in the second functional, once it is predicted to gain under 4 meV more in the first or 8 meV in the second, and that gain is counted. One that runs out of steps may have up to 50 meV left. The size correction (after Kumagai and Oba) uses a static permittivity of 5.9 to 8.9 by axis.", "The remaining notes are on the crystal's structure and ground state.", "The gap in r²SCAN is typically 20 to 30% too narrow, by our tests."], "caution": "Some of these results are doubtful; see the notes after them.", "structure": {"cell": {"a": 6.318, "c": 3.257}, "sites": [["K", "2c", "1/3", "2/3", 0], ["Hf", "1b", 0, 0, 0.5], ["H", "3f", 0.1972, 0, 0], ["H", "3g", 0.6916, 0, 0.5]], "relaxed_in": "r²SCAN", "starting_structure": "a guess, made by putting other elements into another crystal's structure, and relaxing or resizing it with learned potentials"}, "values": {"host_band_gap_eV": 4.88, "stable_charges": [3, 2, 1, 0, -1, -2], "further_charges_may_be_stable": true, "transition_levels": [{"charges": "+3/+2", "above_valence_band_eV": 0.52, "below_conduction_band_eV": 4.36}, {"charges": "+2/+1", "above_valence_band_eV": 1.09, "below_conduction_band_eV": 3.79}, {"charges": "+1/0", "above_valence_band_eV": 2.79, "below_conduction_band_eV": 2.1}, {"charges": "0/-1", "above_valence_band_eV": 3.1, "below_conduction_band_eV": 1.79}, {"charges": "-1/-2", "above_valence_band_eV": 4.63, "below_conduction_band_eV": 0.26}]}, "ground_state": {"method": "r²SCAN", "program": "our DFT code", "energy_above_hull_meV_per_atom": 0, "magnetic_order": "none"}, "notes_on_the_results": {"notes": ["VASP then ran HSE06 on six of the defect's structures and on the perfect cell, with the atoms held. Those are the states that were stable in r²SCAN or might become so, with any other spin that lay lowest in PBEsol but that neither of the two could hold, and the hybrid hasn't tested any other charge. The valence-band top is the perfect cell's highest level, moved by r²SCAN's step from its k-point to the true top, and the gap of 4.9 eV is HSE06's by our DFT code. These values leave out spin–orbit coupling, which narrows the ground state's gap by 0.10 eV.", "As the Fermi level rises through the gap, the defect's charge goes from +3 to +2, then +1, then 0, then −1, then −2. (+3/+2) lies 0.52 eV above the valence-band top and 4.36 eV below the conduction-band bottom. (+2/+1) lies 1.09 eV above the valence-band top and 3.79 eV below the conduction-band bottom. (+1/0) lies 2.79 eV above the valence-band top and 2.10 eV below the conduction-band bottom. (0/−1) lies 3.10 eV above the valence-band top and 1.79 eV below the conduction-band bottom. (−1/−2) lies 4.63 eV above the valence-band top and 0.26 eV below the conduction-band bottom.", "Counting from the valence-band top, the study from r²SCAN's energies, in the same gap, has (+3/+2) at 0.55 eV; (+2/+1) at 0.88 eV; (+1/0) at 2.86 eV; (0/−1) at 2.98 eV; (−1/−2) at 4.72 eV.", "At a charge of −1, it has 6 H at 1.51 to 1.61 Å, where Hf had 9 H at 1.95 to 2.05 Å (of which 3 H are now 3.43 to 3.79 Å away), and 5 H atoms have moved 1.4 to 1.7 Å off their sites. At a charge of −2, with one unpaired electron and 65% of the atoms' spin on one Co, it has 6 H at 1.56 to 1.67 Å, where Hf had 9 H at 1.95 to 2.05 Å (of which 3 H are now 3.59 to 4.35 Å away), and lies 0.3 Å off the site, and one H atom has moved 2.1 Å away from the defect's site. At a charge of 0, with one unpaired electron and 76% of the atoms' spin on one Co, it has 7 H at 1.54 to 1.70 Å, where Hf had 9 H at 1.95 to 2.05 Å (of which 2 H are now 3.79 to 3.99 Å away), and lies 0.4 Å off the site, and 3 H atoms have moved 1.5 to 1.6 Å off their sites. At a charge of +1, it has 7 H at 1.49 to 1.56 Å, where Hf had 9 H at 1.95 to 2.05 Å (of which 2 H are now 3.79 to 3.94 Å away), and lies 0.4 Å off the site, and 2 H atoms have moved 1.4 to 1.6 Å away from the defect's site. At a charge of +2, with one unpaired electron and 80% of the atoms' spin on one Co, it has 8 H at 1.50 to 1.64 Å, where Hf had 9 H at 1.95 to 2.05 Å (of which 1 H is now 3.69 Å away), and lies 0.4 Å off the site, and 3 H atoms have moved 1.0 to 1.2 Å off their sites.", "At a charge of +2, HSE06 leaves a force of 0.9 eV/Å, net of any in the perfect cell, on an atom, so that state might gain up to some tenths of an eV by relaxing.", "Where Co has a partly filled d or f shell, its levels are less sure, since its structures and spins come from semilocal functionals, and a hybrid too can misplace such a shell. That near the conduction-band bottom, and at so high a charge, (−1/−2) may not lie in the gap at all, given the error of the correction for the cell's size.", "No charge more positive than +3 was calculated, though it may reach one, so a level may be missing. Only the nearest neighbours are listed, so longer bonds may be left out.", "In the study in r²SCAN, the last hole at a charge of +3 and +2 is bound hardly more deeply, if at all, than one that traps itself in the perfect crystal, which gains 0.85 eV with its self-interaction avoided. So it may belong or pass to the host, and those charges may not be stable. In the study in r²SCAN, the last electron at a charge of −2 is bound hardly more deeply, if at all, than one that traps itself in the perfect crystal, which gains perhaps 0.20 eV with its self-interaction avoided. So it may belong or pass to the host, and that charge may not be stable. HSE06 often makes so wide a gap too narrow, by a few tenths of an eV or, in the widest, by over 2 eV, so levels may lie further from one edge or both than is given, and one just inside the true gap may be missed."]}, "run_times": {"this_property": ["Our DFT code, r²SCAN single point (9 atoms, 112 k-points): 7 s on 4 vCPUs (Intel Xeon).", "Our DFT code, HSE06 single point with band energies (9 atoms, 54 k-points, bands at 4 k-points): 17 s on 16 vCPUs (Intel Xeon).", "Our DFT code, r²SCAN single point with band energies (9 atoms, 225 k-points, bands at 4 k-points): 13 s on 4 vCPUs (Intel Xeon).", "Our DFT code, r²SCAN DFPT Γ-point phonons, permittivity and Born charges with their ground state (9 atoms, 112 k-points, further k-points of its own for the field's response): 12 s on 16 vCPUs (Intel Xeon).", "pydefect, finite-size charge corrections, 40 runs: 2 to 3 s each on 4 vCPUs, summing to 94 s.", "Its runs, timed or not, include those on the perfect crystal, and the semilocal search for the defect's structures."]}}